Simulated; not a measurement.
{"formula": "Au3Zn8", "space_group": "C2/m", "property": "relaxed structure and formation energy", "method": {"name": "r²SCAN", "program": "our DFT code", "known_error": "On alloys and other crystals with few anions or none in our tests, it missed measured formation enthalpies by 0.05 eV per atom and volumes by 1.5% on average. Its competing phases and elements may have used any of our builds. Put on one zero, their energies agreed within 0.13 meV per atom in nine of ten, but about one magnetic run in fifty ended in another state."}, "notes": ["A learned potential took the relaxation's first steps, and DFT finished it. No distortion of lower symmetry was looked for, except any that an order of spins or orbitals brings, so the crystal may be unstable against one.", "The values with spin–orbit coupling rest on a further run, with no atom moved. All the others leave it out. In our tests on six compounds, our DFT code and VASP differed by 0.01 eV per atom on average in the coupling's effect on the formation energy.", "The hull is built from a list of measured and predicted phases of these elements, in the same method. Most of those were relaxed by a learned potential and then loosely by DFT, which in a few left the potential's cell as it was.", "In our tests the cohesive energies of 22 transition metals missed by 0.4 eV per atom on average, and a compound carries its elements' errors in proportion.", "The states at the Fermi level are averaged over about 0.1 eV.", "A label such as Au1 counts that element's sites, in the structure's order.", "The formation energy is relative to fcc Au and hcp Zn.", "Our list of phases has no other structure of this formula, so none was compared."], "values": {"formation_energy_eV_per_atom": -0.154, "energy_above_hull_meV_per_atom": 31, "cohesive_energy_eV_per_atom": 2.16, "band_gap_eV": 0.0, "states_at_fermi_level_per_eV_per_atom": 0.17, "unenhanced_sommerfeld_coefficient_mJ_per_K2_per_mol_of_atoms": 0.39, "density_g_per_cm3": 11.33, "volume_Å3_per_atom": 14.84, "magnetic_order": "none", "formation_energy_with_spin_orbit_eV_per_atom": -0.167, "band_gap_with_spin_orbit_eV": 0.0, "states_at_fermi_level_with_spin_orbit_per_eV_per_atom": 0.17, "dimensions_of_bonding": 3, "is_polar": false, "nearest_neighbours_Å": {"Zn–Zn": 2.7, "Au–Zn": 2.71}, "neighbours": {"Au1": "12 Zn at 2.73 to 2.79 Å [cuboctahedron]", "Au2": "11 Zn at 2.71 to 2.80 Å and 1 Au at 3.00 Å [cuboctahedron]", "Zn1": "4 Au (2 at 2.71, 1 at 2.75 and 1 at 2.79 Å) and 8 Zn at 2.73 to 2.83 Å [cuboctahedron]", "Zn2": "8 Zn at 2.71 to 2.78 Å and 4 Au (2 at 2.73, 1 at 2.74 and 1 at 2.75 Å) [cuboctahedron]", "Zn3": "7 Zn at 2.70 to 2.83 Å and 5 Au (1 at 2.73, 2 at 2.78 and 2 at 2.80 Å) [cuboctahedron]", "Zn4": "4 Au (2 at 2.71 and 2 at 2.76 Å) and 8 Zn at 2.73 to 2.78 Å [cuboctahedron]"}, "lowest_mixture_of_other_formulas": [{"formula": "AuZn3", "space_group": "Pm-3n", "share_of_atoms": 0.849, "formation_energy_eV_per_atom": -0.18, "structure_is_from": "the Materials Project"}, {"formula": "Au2Zn3", "space_group": "Cmcm", "share_of_atoms": 0.151, "formation_energy_eV_per_atom": -0.211, "structure_is_from": "Alexandria"}], "energy_above_that_mixture_meV_per_atom": 31}, "structure": {"cell": {"a": 8.712, "b": 3.863, "c": 10.007, "beta": 104.25}, "sites": [["Au", "2a", 0, 0, 0], ["Au", "4i", 0.1016, 0, 0.6446], ["Zn", "4i", 0.1776, 0, 0.2732], ["Zn", "4i", 0.2755, 0, 0.9128], ["Zn", "4i", 0.3675, 0, 0.5468], ["Zn", "4i", 0.4542, 0, 0.1835]], "relaxed_in": "r²SCAN", "before_relaxation": {"source": "a calculated one from the Alexandria database", "space_group": "C2/m", "cell": {"a": 8.846, "b": 3.9, "c": 10.231, "beta": 103.72}, "sites": [["Au", "2a", 0, 0, 0], ["Au", "4i", 0.1021, 0, 0.6444], ["Zn", "4i", 0.1771, 0, 0.2734], ["Zn", "4i", 0.2755, 0, 0.9126], ["Zn", "4i", 0.3672, 0, 0.546], ["Zn", "4i", 0.4541, 0, 0.1837]]}}, "notes_on_the_results": {"notes": ["The relaxed crystal is itself among the listed phases, one from Alexandria.", "No lower state came from starting with parallel spins."]}, "run_times": {"relaxation_and_ground_state": ["The learned potential PET-MAD, first guess at the structure, which DFT may not use (11 atoms): 11 s on 4 vCPUs (Intel Xeon).", "Our DFT code, r²SCAN single point, 2 runs (11 atoms): 23 s (200 k-points, light settings) and 26 s (60 k-points, spin-polarised) on 4 vCPUs (Intel Xeon).", "Our DFT code, r²SCAN single point, 3 runs (11 atoms): from 12 s (200 k-points, spin-polarised, light settings) to 18 s (540 k-points) on 16 vCPUs (Intel Xeon), summing to 43 s.", "Our DFT code, r²SCAN relaxation, 2 runs (11 atoms): 22 s (288 k-points, 5 steps) and 38 s (540 k-points, 4 steps) on 16 vCPUs (Intel Xeon).", "Our DFT code, r²SCAN single point with band energies (11 atoms, 300 k-points, bands at 390 k-points): 33 s on 16 vCPUs (Intel Xeon).", "Our DFT code, r²SCAN single point with density of states (11 atoms, 144 k-points, 1,152-point k-mesh for the density of states): 17 s on 16 vCPUs (Intel Xeon).", "Our DFT code, r²SCAN+SOC single point with density of states (11 atoms, 144 k-points, 1,152-point k-mesh for the density of states): 91 s on 16 vCPUs (Intel Xeon).", "Together these used 69 vCPU-minutes."]}}